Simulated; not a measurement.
{"formula": "TlCuHfSe3", "space_group": "Cmcm", "property": "surface energy and band edges", "of": {"face": "(0 1 0)", "termination": "half a plane of Tl, with 2 Se at 1.87 Å beneath it as cut"}, "method": {"name": "r²SCAN on a slab, with HSE06 for the band edges that are marked so", "program": "dft", "known_error": "In our tests on ten faces, ionisation energies were on average 0.4 eV off in HSE06 and 0.8 in r²SCAN, and up to 1.1 and 1.7 too low (MgO), and seven faces' affinities 0.3 and 0.4 eV off on average, and up to 0.9 and 1.2; the surface energy is untested."}, "notes": ["The cut leaves half of one plane on each side, and a face that ends in a whole plane can have very different values.", "The cut breaks 20.5 Tl–Se (3.32 to 3.54 Å) bonds per nm², for the two new faces together.", "The slab is bare and stoichiometric. A learned potential (PET-OMat) chose its cut and starting positions, from which r²SCAN relaxed it, with its middle held. A reconstruction may have been missed.", "The remaining notes are on the crystal's structure and ground state.", "r²SCAN puts Cu's and Ag's filled d levels too high, so such a compound's gap is typically 0.6 to 1.1 eV too narrow, and can close."], "structure": {"cell": {"a": 3.848, "b": 14.698, "c": 10.142}, "sites": [["Tl", "4c", 0, 0.2516, 0.25], ["Cu", "4c", 0, 0.5375, 0.25], ["Hf", "4a", 0, 0, 0], ["Se", "4c", 0, 0.9355, 0.25], ["Se", "8f", 0, 0.3758, 0.549]], "relaxed_in": "r²SCAN", "starting_structure": "a calculated one from the Materials Project", "slab": {"atoms": 36, "thickness_A": 22.0, "surface_cell": {"a": 3.85, "b": 10.14, "gamma": 90.0}}}, "values": {"surface_energy_J_per_m2": 0.19, "ionisation_energy_eV": 3.92, "electron_affinity_eV": 3.2, "ionisation_energy_hse06_eV": 4.24, "electron_affinity_hse06_eV": 2.98, "gap_at_face_eV": 0.71, "tensile_surface_stress_averaged_over_directions_N_per_m": 0.2, "outer_atoms_move_out_from_slab_middle_A": {"Tl": -0.44}}, "ground_state": {"method": "r²SCAN", "program": "dft", "energy_above_hull_meV_per_atom": 0, "magnetic_order": "none"}, "notes_on_the_results": {"notes": ["The values leave out spin–orbit coupling, which takes the crystal's gap from 0.71 to 0.68 eV, and can move both band edges."]}, "run_times": {"this_property": ["The learned potential PET-OMat, first guess at the structure, which DFT may not use (12 atoms): 9 s on 4 vCPUs (AMD EPYC).", "The learned potential PET-OMat, screening and relaxations of candidate slabs, 3 runs (at most 128 atoms): from 82 s (1 face) to 6.1 min (14 faces) on 16 vCPUs (AMD EPYC), summing to 10 min.", "r²SCAN relaxation in a fixed cell (24 atoms, 18 k-points, cell with vacuum, 6 steps): 94 s on 4 vCPUs (Intel Xeon 6975P-C).", "r²SCAN relaxation in a fixed cell, 5 runs (cell with vacuum): from 29 s (36 atoms, 18 k-points, 4 steps) to 28 min (120 atoms, 6 k-points, 23 steps) on 16 vCPUs, summing to 37 min.", "r²SCAN single point, 7 runs: from 23 s (24 atoms, 10 k-points, cell with vacuum) to 2.6 min (36 atoms, 24 k-points, cell with vacuum) on 4 vCPUs, summing to 7.2 min.", "r²SCAN single point, 10 runs: from 60 s (36 atoms, 16 k-points, cell with vacuum) to 6.1 min (60 atoms, 45 k-points, cell with vacuum) on 16 vCPUs, summing to 28 min.", "r²SCAN single point with band energies, 3 runs (cell with vacuum): from 54 s (36 atoms, 24 k-points, bands at 21 k-points) to 7.5 min (120 atoms, 8 k-points, bands at 11 k-points) on 16 vCPUs, summing to 14 min.", "r²SCAN single point with band energies (12 atoms, 81 k-points, bands at 1 k-point): 25 s on 4 vCPUs (Intel Xeon Platinum 8124M).", "HSE06 single point with band energies (12 atoms, 81 k-points, bands at 3 k-points): 65 s on 16 vCPUs (Intel Xeon).", "HSE06 single point, 2 runs (cell with vacuum): 1.8 min (24 atoms, 10 k-points) and 3.6 min (36 atoms, 5 k-points) on 16 vCPUs (Intel Xeon).", "Together these used 26 vCPU-hours.", "These runs were for 5 cuts of its faces together."]}}